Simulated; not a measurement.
{"formula": "ScTe4", "space_group": "P4/mcc", "property": "relaxed structure and formation energy", "method": {"name": "r²SCAN+rVV10", "program": "dft", "known_error": "On compounds with a large volume per atom in our tests, it missed measured formation enthalpies by 0.06 eV per atom and volumes by 1.7% on average. Its competing phases and elements may have used any of our builds. Put on one zero, their energies agreed within 0.13 meV per atom in nine of ten, but about one magnetic run in fifty ended in another state."}, "notes": ["A learned potential took the relaxation's first steps, and DFT finished it. No distortion of lower symmetry was looked for, except any that an order of spins or orbitals brings, so the crystal may be unstable against one.", "The values with spin–orbit coupling rest on a further run, with no atom moved. All the others leave it out.", "The hull is built from a list of measured and predicted phases of these elements, in the same method. Most of those were relaxed by a learned potential and then loosely by DFT, which in a few left the potential's cell as it was.", "In our tests the cohesive energies of 22 transition metals missed by 0.4 eV per atom on average, and a compound carries its elements' errors in proportion.", "The states at the Fermi level are averaged over about 0.1 eV.", "The formation energy is relative to hcp Sc (ferromagnetic in r²SCAN+rVV10, unlike the real metal; the moments lower that metal by about 40 meV per Sc atom) and trigonal Te.", "Our list of phases has no other structure of this formula, so none was compared."], "values": {"formation_energy_eV_per_atom": -0.654, "energy_above_hull_meV_per_atom": 67, "cohesive_energy_eV_per_atom": 3.5, "band_gap_eV": 0.0, "states_at_fermi_level_per_eV_per_atom": 0.36, "unenhanced_sommerfeld_coefficient_mJ_per_K2_per_mol_of_atoms": 0.84, "density_g_per_cm3": 5.91, "volume_Å3_per_atom": 31.19, "magnetic_order": "none", "formation_energy_with_spin_orbit_eV_per_atom": -0.652, "band_gap_with_spin_orbit_eV": 0.0, "states_at_fermi_level_with_spin_orbit_per_eV_per_atom": 0.38, "dimensions_of_bonding": 3, "is_polar": false, "nearest_neighbours_Å": {"Te–Te": 2.86, "Sc–Te": 3.03}, "neighbours": {"Sc": "8 Te at 3.03 Å", "Te": "3 Te (1 at 2.86 and 2 at 3.31 Å) and 2 Sc at 3.03 Å"}, "shortest_distances_of_other_pairs_Å": {"Sc–Sc": 3.83}, "lowest_mixture_of_other_formulas": [{"formula": "Sc2Te3", "space_group": "Fddd", "share_of_atoms": 0.5, "formation_energy_eV_per_atom": -1.442, "structure_is_from": "the Materials Project"}, {"formula": "Te", "share_of_atoms": 0.5}], "energy_above_that_mixture_meV_per_atom": 67}, "structure": {"cell": {"a": 6.384, "c": 7.654}, "sites": [["Sc", "2a", 0, 0, 0.25], ["Te", "8m", 0.151, 0.3346, 0]], "relaxed_in": "r²SCAN+rVV10", "before_relaxation": {"source": "a calculated one, made by putting other elements into a structure from the Materials Project or the Crystallography Open Database and relaxing it with the learned potential PET-OMat", "space_group": "P4/mcc", "cell": {"a": 6.482, "c": 7.918}, "sites": [["Sc", "2a", 0, 0, 0.25], ["Te", "8m", 0.1441, 0.3209, 0]]}}, "notes_on_the_results": {"notes": ["Through its 8 Te, Sc shares faces with 2 Sc.", "No lower state came from starting with parallel spins."]}, "run_times": {"relaxation_and_ground_state": ["r²SCAN+rVV10 single point, 5 runs (10 atoms): from 11 s (96 k-points, light settings) to 19 s (288 k-points) on 4 vCPUs (AMD EPYC), summing to 79 s.", "r²SCAN+rVV10 relaxation (10 atoms, 128 k-points, 7 steps): 13 s on 16 vCPUs (AMD EPYC).", "r²SCAN+rVV10 single point with band energies (10 atoms, 150 k-points, bands at 101 k-points): 11 s on 16 vCPUs (AMD EPYC).", "r²SCAN+rVV10 single point with density of states (10 atoms, 64 k-points, 512-point k-mesh for the density of states): 10 s on 16 vCPUs (AMD EPYC).", "r²SCAN+rVV10+SOC single point with density of states (10 atoms, 64 k-points, 512-point k-mesh for the density of states): 23 s on 16 vCPUs (AMD EPYC).", "Together these used 20 vCPU-minutes."]}}